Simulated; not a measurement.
{"formula": "BaAg2VSe3S", "space_group": "P1", "property": "orbital make-up of the electronic states", "method": {"name": "r²SCAN+rVV10, with Löwdin's projections of the states", "program": "our DFT code", "known_error": "In our tests on 61 crystals, our DFT code and VASP agreed within 0.05 eV on a centre and 1 point on a share nine times in ten, but another choice of orbitals often changes a share by 10 to 60% of itself, and typically moves a centre by 0.1 eV, or by 0.3 for an early metal's d and 0.7 for a metal's p."}, "notes": ["Our DFT code projects the states on free atoms' orbitals, made orthogonal by Löwdin's method, and our own script averages over energy, so counts and shares are approximate.", "A shell's centre is the mean energy of the middle 80% of its filled states, over all its element's atoms, and its marks are the means around their 10% and 90% points. Its count includes its share of the bonds, so a formally empty shell has one too.", "Energies are from the Fermi level, and states are counted down to −12 eV, or −17 for Ba 5p, V 3d, Se 4p and S 3p. A shell may have gaps between its marks, so its centre is a mean and needn't be a level. Weight in a distant band can pull a mark far out, and the centre too.", "Densities of states are of both spins, and are converged to about 5%, except beside narrow peaks and in dips. Those at the Fermi level are averaged over about 0.1 eV, so beside a steep edge they take in its tail.", "The rest of the states lies in shells that aren't named, such as most elements' outer s, or in no orbital, as between the atoms. Most metals' empty p shells aren't projected on, so their neighbours' counts and shares take in part of that weight.", "The empty d shell of Ba is projected on for the shares, and not for the counts.", "The d shell of Ba is wide enough to take in part of the neighbours' states, so its weight at the Fermi level can be too high.", "These states are calculated without spin–orbit coupling, which would split Ba 5p and Se 4p.", "The remaining notes are on the crystal's structure and ground state.", "Without a U, r²SCAN+rVV10 can turn an insulating sulfide or selenide with moments into a metal, as r²SCAN did GaV₄S₈ in our tests, though most such metals had no gap in HSE06 either.", "r²SCAN+rVV10 can give a metal moments that are too large, or that the real one lacks, and can choose the wrong order."], "values": {"filled_shells": {"Ag 4d": {"electrons_per_atom": 9.8, "centre_eV": -4.3, "lower_mark_eV": -5.3, "upper_mark_eV": -2.7}, "Ba 5p": {"electrons_per_atom": 6.0, "centre_eV": -13.33, "lower_mark_eV": -14.0, "upper_mark_eV": -12.6}, "V 3d": {"electrons_per_atom": 3.7, "centre_eV": -2.58, "lower_mark_eV": -5.5, "upper_mark_eV": -0.5}, "Se 4p": {"electrons_per_atom": 4.9, "centre_eV": -3.08, "lower_mark_eV": -5.2, "upper_mark_eV": -1.4}, "S 3p": {"electrons_per_atom": 4.9, "centre_eV": -3.52, "lower_mark_eV": -5.4, "upper_mark_eV": -1.7}}, "states_at_the_fermi_level_per_eV_per_atom": 0.11, "mean_states_per_eV_per_atom_in_ranges_from_the_fermi_level": {"−1.5 to 0 eV": 0.31, "−0.3 to 0 eV": 0.19, "0 to 0.3 eV": 0.33, "0 to 1.5 eV": 0.46}, "shares_at_the_fermi_level_percent": {"V 3d": 51, "Se 4p": 26, "S 3p": 8, "Ag 4d": 7, "Ba 5d": 3, "the rest": 6}, "states_at_the_fermi_level_per_eV_per_atom_of_its_element": {"Ag 4d": 0.03, "Ba 5d": 0.024, "V 3d": 0.45, "Se 4p": 0.077, "S 3p": 0.071}}, "structure": {"cell": {"a": 6.395, "b": 6.406, "c": 6.444, "alpha": 115.96, "beta": 111.51, "gamma": 100.64}, "sites": [["Ag", "1a", 0, 0, 0], ["Ag", "1a", 0.3429, 0.3703, 0.0054], ["Ba", "1a", 0.6767, 0.183, 0.4891], ["V", "1a", 0.1918, 0.6607, 0.4727], ["Se", "1a", 0.1515, 0.029, 0.4961], ["Se", "1a", 0.2168, 0.7072, 0.8686], ["Se", "1a", 0.8138, 0.328, 0.1009], ["S", "1a", 0.5454, 0.6626, 0.4988]], "relaxed_in": "r²SCAN+rVV10", "starting_structure": "a calculated one from the Open Quantum Materials Database"}, "ground_state": {"method": "r²SCAN+rVV10", "program": "our DFT code", "energy_above_hull_meV_per_atom": 71, "magnetic_order": "ferromagnetic"}, "notes_on_the_results": {"notes": ["Within 1.5 eV of the Fermi level the density of states, per eV and atom and averaged over about 0.1 eV, is highest (1.19) at +1.20 eV. Unaveraged, it is under 0.002, as in a gap or a very light band, from about +0.41 to +0.76 eV."]}, "run_times": {"this_property": ["Our DFT code, r²SCAN+rVV10 single point with density of states, 2 runs (8 atoms, 7×7×7 k-mesh, 2,028-point k-mesh for the density of states, spin-polarised): 4.5 to 6.3 min each on 16 vCPUs (AMD EPYC).", "Of these, the runs added for the analysis of the shells (methods run: r²SCAN+rVV10) used 1.7 vCPU-hours.", "Of these, the runs added for the analysis of the Fermi level (methods run: r²SCAN+rVV10) used 72 vCPU-minutes.", "A calculation may also rest on runs that weren't added for it."]}}